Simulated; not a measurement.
{"formula": "ScMg5Cu6", "space_group": "Cmmm", "property": "Bader charges", "method": {"name": "r²SCAN, with Bader's analysis of the density", "program": "our DFT code", "known_error": "In our tests on over 100 crystals, our DFT code's and VASP's mean charges of an element differed by 0.01 e in the median, and by about 0.3 e at most, in perchlorates, where our DFT code's match a calculation with all the electrons."}, "notes": ["A Bader charge is not an oxidation state: in a salt it's usually smaller, and in an alloy it also counts how the atoms share the space.", "Our own script averages the atoms' charges, and gives any maximum of the density on a bond between two like atoms of a non-metal or metalloid to those atoms.", "Electrons between the atoms, as in an electride, count as an atom's unless the density has a maximum there."], "values": {"mean_charges_e": {"Sc": 1.49, "Mg": 1.55, "Cu": -1.54}, "mean_basin_volumes_Å3": {"Sc": 11.2, "Mg": 5.9, "Cu": 24.3}}, "structure": {"cell": {"a": 4.456, "b": 13.293, "c": 6.3}, "sites": [["Sc", "2a", 0, 0, 0], ["Mg", "2d", 0, 0, 0.5], ["Mg", "4i", 0, 0.3302, 0], ["Mg", "4j", 0, 0.3368, 0.5], ["Cu", "4l", 0, 0.5, 0.2437], ["Cu", "8n", 0, 0.1666, 0.257]], "relaxed_in": "r²SCAN", "starting_structure": "a calculated one from the Alexandria database"}, "ground_state": {"method": "r²SCAN", "program": "our DFT code", "energy_above_hull_meV_per_atom": 69, "magnetic_order": "none"}, "notes_on_the_results": {"notes": ["The remaining notes are on the crystal's structure and ground state.", "The crystal's relaxation began in space group P2/m with 12 atoms in the primitive cell, and ended within 0.03 Å of the higher symmetry of space group Cmmm."]}, "run_times": {"this_property": ["Our DFT code, r²SCAN single point with Bader charges (12 atoms, 480 k-points): 22 s on 16 vCPUs (AMD EPYC)."]}}